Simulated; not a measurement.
{"stack_from_the_bottom_up": "Ru(0001) | about 15 Å of melt-quenched TaN | Ru(0001)", "subject": "The electrical resistance and the adhesion of a thin melt-quenched film between two conductors, as at the floor of a via in a chip's wiring.", "series": ["Conductors on both sides of about 15 Å of melt-quenched TaN (what changes is the conductor)", "Films of melt-quenched TaN between two crystals of Ru(0001) (what changes is the film's thickness)"], "method": {"structure": "Plane-wave PAW r²SCAN in our DFT code, at 0 K, with a smooth cutoff centred on 510 eV and no spin–orbit coupling. The slab has 216 atoms and 76 Å², with vacuum beyond it and a dipole correction. Its crystals share one plane lattice, at which each bulk was relaxed along the normal. Each lead's outer planes keep that bulk's spacing, and the upper ones move as one block. The rest was relaxed with 12 k-points in the plane and 0.2 eV of Gaussian smearing, without spin.", "search": "The film's atoms were placed at random and heated to 5250 K between frozen leads, at a chosen density, on the learned potential PET-MAD-XS. It was cooled at once or within up to 7 ps (with every mass set to 40 u), and then briefly warmed to 700 K with the leads and its thickness free. Of 45 such quenches, PET-MAD picked the lowest that kept both leads whole and were nowhere much ordered, or else the least ordered. r²SCAN relaxed 3, which can order one further, and its lowest is given. So they're small samples of a very fast quench, chosen against order, and neither the film's lowest form nor a deposited film.", "resistance": "Landauer transmission at zero bias between two semi-infinite perfect crystals, from plane-wave PAW DFT in our DFT code, in r²SCAN, PBEsol and LAK (the meta-GGA of Lebeda, Aschebrock and Kümmel), all on one structure. The junction's potential comes from a slab of 348 atoms, with about 15 Å or more of each crystal, k-points that span 38 Å or more, a Gaussian smearing of 0.1 eV and no search for lower electronic states. Each crystal's potential comes from a bulk run of its own. The plane waves fade out smoothly around 510 eV in r²SCAN, 480 eV in PBEsol and 570 eV in LAK. The conductance per area, G, is averaged over the electrons' energies at 300 K, with the atoms at rest, and is summed over 74 inequivalent k-points in r²SCAN, on a fixed mesh of 12×12. With G₁ and G₂ the perfect crystals' ballistic conductances, the specific resistance is 1/G − (1/G₁ + 1/G₂)/2, a formula that takes the arriving electrons' directions to be randomised. 1 fΩ m² is 10⁻¹⁵ Ω m².", "adhesion": "The stack is parted at the weakest rigid cut that was found, which may run through the film, along one of its faces or just inside a lead. The rigid work of separation leaves each half's atoms as they were. The potentials ranked 67 partings, and r²SCAN their best. The relaxed work is the same cut's, and is lowered by any energy that the quenched film frees by rearranging, so that cut or another may relax to much less. The whole film is also parted rigidly from each lead, which strips off any of its light atoms that have bonded to that lead, and can leave one with no neighbour. Each half keeps the stack's plane lattice, and for the relaxed work was shaken and relaxed by r²SCAN, with no search for reconstructions. The energies are single points with 24 k-points and 0.15 eV of smearing, extrapolated to none, each with a search for lower electronic states, which tries other magnetic orders in r²SCAN only. PBEsol and RPBE use r²SCAN's structures, scaled evenly to their own mean volume of the two leads."}, "checks_and_errors": {"resistance": "This method missed its lab check. On sharp joins of 27 pairs of elemental metals, the main method differed from the resistances measured in cold, mostly sputtered multilayers by a factor of 1.8 on average, with 16 too high, and several off by over threefold. A magnet counted by a quarter of the sum of its two spins' resistances. Without the 4 pairs that mix most in those samples the mean factor was 1.6. Where two pairs' measurements differ by over 75%, it ordered them rightly 83% of the time. Through a layer of h-BN it was many orders of magnitude under the one measurement, whose transferred sheet may not have been in clean contact. We found no usable measurement for a conducting liner, a residue or a compound's join. As a second code, SIESTA with TBtrans repeated 88 of our smaller junctions in PBEsol, on the same structures and by the same formula. Of those, 53 had a liner or residue, and 81 were drawn at random. It gave no result on 2 more. It hadn't finished 2 more. Our DFT code's whole resistance differed from SIESTA's by a median 1.9%, and by at most 17%.", "adhesion": "Works of adhesion missed our lab check, on 12 similar pairs, nearly all with Cu. Clean cells at 0 K differed from the measurements, most of which were made hot, by 99% of their size on average (10 too high).", "our_tests_of_these_stacks": "In 12 stacks without a quenched film, longer leads with refined k-points moved the resistance by under 4%, but by 9% through graphene, and in eight denser k-points moved the work by under 1%. The other samples show how much the arrangement matters. No wider repeat or slower quench was tried.", "limits": "Each sample is one small periodic patch, whose atoms are at rest. Semilocal functionals can make an oxide or a nitride conduct too well."}, "layers_in_r²SCAN": {"lower Ru": {"crystal": "hcp", "surface_cells": 12, "principal_strains_in_the_plane_percent": [0.0, 0.0], "strain_along_the_normal_percent": 0.0}, "TaN": {"atoms": {"Ta": 48, "N": 48}, "atoms_per_nm2": 126.3, "range_of_their_heights_A": 14.31}, "upper Ru": {"crystal": "hcp", "surface_cells": 12, "principal_strains_in_the_plane_percent": [0.0, 0.0], "strain_along_the_normal_percent": 0.0, "least_angle_between_its_closest_rows_and_those_of_the_crystal_below_deg": 0}}, "resistance": {"by_method": {"r²SCAN": {"specific_resistance_fOhm_m2": 8.17, "conductance_per_fOhm_m2": 0.1141, "perfect_crystal's_ballistic_conductance_per_fOhm_m2": 1.69, "percent_of_channels_reflected": 93.3, "change_in_the_resistance_on_every_other_k_point_percent": 0.0}, "PBEsol": {"specific_resistance_fOhm_m2": 6.87, "conductance_per_fOhm_m2": 0.1339, "perfect_crystal's_ballistic_conductance_per_fOhm_m2": 1.68, "percent_of_channels_reflected": 92.0, "change_in_the_resistance_on_every_other_k_point_percent": 0.6}, "LAK": {"specific_resistance_fOhm_m2": 9.29, "conductance_per_fOhm_m2": 0.1012, "perfect_crystal's_ballistic_conductance_per_fOhm_m2": 1.7, "percent_of_channels_reflected": 94.0, "change_in_the_resistance_on_every_other_k_point_percent": -0.3}}, "range_across_methods_as_percent_of_their_mean": 29.8, "what_it_adds_to_a_via_of_10_by_10_nm_in_r²SCAN_ohm": 81.7}, "adhesion": {"the weakest cut": {"rigid_work_of_separation_J_m2": {"r²SCAN": 4.17, "PBEsol": 4.42, "RPBE": 3.37}, "relaxed_work_of_separation_J_m2": {"r²SCAN": 2.74, "PBEsol": 3.06, "RPBE": 1.97}, "where": "The cut parts the whole film cleanly from the lower lead.", "work_functions_of_the_relaxed_faces_in_r²SCAN_eV": {"lower half": 4.96, "upper half": 4.59}}, "lower Ru | TaN": {"rigid_work_of_parting_the_whole_film_from_that_lead_J_m2": {"r²SCAN": 4.17, "PBEsol": 4.42, "RPBE": 3.37}}, "TaN | upper Ru": {"rigid_work_of_parting_the_whole_film_from_that_lead_J_m2": {"r²SCAN": 5.45, "PBEsol": 5.64, "RPBE": 4.68}}}, "other_samples": [{"r²SCAN_energy_over_the_given_form_J_m2": 0.107, "r²SCAN_specific_resistance_fOhm_m2": 6.72, "r²SCAN_rigid_work_of_separation_J_m2": 4.37, "r²SCAN_relaxed_work_of_separation_J_m2": 2.32, "notes": ["The film is partly ordered.", "The cut leaves 41 N + 40 Ta of the film below it and 8 Ta + 7 N above.", "As the halves relaxed, 13 of the film's 96 atoms moved by over 0.5 Å, and the furthest went 1.9 Å."]}, {"r²SCAN_energy_over_the_given_form_J_m2": 0.218, "r²SCAN_specific_resistance_fOhm_m2": 5.8, "r²SCAN_rigid_work_of_separation_J_m2": 4.66, "r²SCAN_relaxed_work_of_separation_J_m2": 1.42, "notes": ["The film is disordered, apart from any layering.", "The cut leaves 40 N + 39 Ta of the film below it and 9 Ta + 8 N above.", "As the halves relaxed, 21 of the film's 96 atoms moved by over 0.5 Å, and the furthest went 2.3 Å."]}], "with_copper_for_comparison": {"Cu(111) | about 15 Å of melt-quenched TaN | Cu(111)": {"specific_resistance_fOhm_m2": {"r²SCAN": 6.39, "PBEsol": 5.81, "LAK": 6.71}, "rigid_work_of_separation_J_m2": {"r²SCAN": 2.88, "PBEsol": 3.02, "RPBE": 2.03}, "notes": ["The cut leaves the film whole, and tears 14 Cu from the upper lead (whose planes have 14)."]}}, "bonds_and_charges_in_r²SCAN": {"TaN": {"its_atoms": {"N": {"atoms": 48, "mean_bader_charge_e": -1.66}, "Ta": {"atoms": 48, "mean_bader_charge_e": 1.74}}, "their_neighbours": {"N-N": {"shortest_A": 2.44}, "N-Ru": {"shortest_A": 2.02, "within_2.59_A": {"for_each_atom": 0.2, "mean_A": 2.17}}, "N-Ta": {"shortest_A": 1.95, "within_2.59_A": {"for_each_atom": 4.5, "mean_A": 2.16}}, "Ta-N": {"shortest_A": 1.95, "within_2.59_A": {"for_each_atom": 4.5, "mean_A": 2.16}}, "Ta-Ru": {"shortest_A": 2.46, "within_3.48_A": {"for_each_atom": 1.0, "mean_A": 2.89}}, "Ta-Ta": {"shortest_A": 2.68, "within_3.48_A": {"for_each_atom": 7.6, "mean_A": 3.1}}}, "the_leads'_atoms_that_it_touches_beyond_that_range": {"Ru": {"atoms": 24, "mean_bader_charge_e": -0.16}}}, "the leads' deeper relaxed planes": {"lower Ru": {"Ru": {"atoms": 24, "mean_bader_charge_e": 0.01}}, "upper Ru": {"Ru": {"atoms": 24, "mean_bader_charge_e": 0.01}}}, "net_bader_charge_e_per_nm2": {"lower Ru": -0.3, "TaN": 4.7, "upper Ru": -4.5}}, "notes": ["The film is disordered, apart from any layering: in its most ordered slice of 16 heavy atoms, the strongest Bragg peak off the normal has 0.83 of a lattice's amplitude, against 0.73 for random places.", "Of its 48 N atoms, the lower lead bonds to 5 and the upper to 1.", "As the halves relaxed, 14 of the film's 96 atoms moved by over 0.5 Å, and the furthest went 1.4 Å.", "r²SCAN found moments of up to 0.8 μB in the rigid upper half, counting the slab's far faces.", "PBEsol found moments of up to 0.5 μB in the rigid upper half, counting the slab's far faces.", "RPBE found moments of up to 0.7 μB in the rigid upper half, counting the slab's far faces."], "structure": {"about": "The relaxed slab. Its first 24 atoms and its next 24 are perfect crystal, which the lower and the upper lead continue.", "cell_A": [[9.3681, 0.0, 0.0], [-4.684, 8.113, 0.0], [0.0, 0.0, 48.0]], "atoms_A": [["Ru", 0.0, 0.0, 8.631], ["Ru", 0.0, 2.704, 8.631], ["Ru", 0.0, 5.409, 8.631], ["Ru", 4.684, 0.0, 8.631], ["Ru", 4.684, 2.704, 8.631], ["Ru", 4.684, 5.409, 8.631], ["Ru", -2.342, 6.761, 8.631], ["Ru", 2.342, 1.352, 8.631], ["Ru", 2.342, 4.057, 8.631], ["Ru", 2.342, 6.761, 8.631], ["Ru", 7.026, 1.352, 8.631], ["Ru", -2.342, 4.057, 8.631], ["Ru", -3.903, 6.761, 6.5], ["Ru", 0.781, 1.352, 6.5], ["Ru", 0.781, 4.057, 6.5], ["Ru", 0.781, 6.761, 6.5], ["Ru", 5.465, 1.352, 6.5], ["Ru", 5.465, 4.057, 6.5], ["Ru", -1.561, 5.409, 6.5], ["Ru", 3.123, 0.0, 6.5], ["Ru", 3.123, 2.704, 6.5], ["Ru", 3.123, 5.409, 6.5], ["Ru", 7.807, 0.0, 6.5], ["Ru", -1.561, 2.704, 6.5], ["Ru", -2.844, 6.787, 39.094], ["Ru", 6.524, 4.083, 39.094], ["Ru", 6.524, 1.379, 39.094], ["Ru", 1.84, 6.787, 39.094], ["Ru", 1.84, 4.083, 39.094], ["Ru", 1.84, 1.379, 39.094], ["Ru", 8.866, 0.027, 39.094], ["Ru", 4.182, 5.435, 39.094], ["Ru", 4.182, 2.731, 39.094], ["Ru", 4.182, 0.027, 39.094], ["Ru", -0.502, 5.435, 39.094], ["Ru", -0.502, 2.731, 39.094], ["Ru", -2.064, 5.435, 41.225], ["Ru", 7.304, 2.731, 41.225], ["Ru", 7.304, 0.027, 41.225], ["Ru", 2.62, 5.435, 41.225], ["Ru", 2.62, 2.731, 41.225], ["Ru", 2.62, 0.027, 41.225], ["Ru", 4.962, 6.787, 41.225], ["Ru", 4.962, 4.083, 41.225], ["Ru", 4.962, 1.379, 41.225], ["Ru", 0.278, 6.787, 41.225], ["Ru", 0.278, 4.083, 41.225], ["Ru", 0.278, 1.379, 41.225], ["Ru", -3.874, 6.695, 15.168], ["Ru", 0.706, 1.327, 14.991], ["Ru", 0.807, 4.027, 14.893], ["Ru", 0.676, 6.812, 15.032], ["Ru", 5.47, 1.343, 14.96], ["Ru", 5.41, 4.052, 14.97], ["Ru", -1.59, 5.4, 14.981], ["Ru", 3.153, 0.033, 14.988], ["Ru", 3.076, 2.664, 15.019], ["Ru", 3.128, 5.422, 15.051], ["Ru", 7.759, 0.01, 15.098], ["Ru", -1.475, 2.748, 15.168], ["Ru", 9.346, -0.007, 12.897], ["Ru", -0.039, 2.699, 12.88], ["Ru", -0.011, 5.417, 12.905], ["Ru", 4.698, -0.004, 12.89], ["Ru", 4.673, 2.68, 12.851], ["Ru", 4.672, 5.418, 12.901], ["Ru", -2.369, 6.769, 12.883], ["Ru", 2.308, 1.372, 12.874], ["Ru", 2.378, 4.076, 12.846], ["Ru", 2.351, 6.774, 12.997], ["Ru", 7.047, 1.354, 12.847], ["Ru", 7.011, 4.037, 12.869], ["Ru", 5.45, 6.758, 10.767], ["Ru", 0.772, 1.346, 10.754], ["Ru", 0.782, 4.059, 10.75], ["Ru", 0.782, 6.762, 10.749], ["Ru", 5.463, 1.345, 10.748], ["Ru", 5.457, 4.06, 10.754], ["Ru", -1.562, 5.408, 10.771], ["Ru", 3.123, 0.005, 10.768], ["Ru", 3.112, 2.702, 10.755], ["Ru", 3.12, 5.423, 10.749], ["Ru", 3.117, 8.097, 10.768], ["Ru", -1.56, 2.71, 10.759], ["Ru", -2.007, 5.506, 32.679], ["Ru", 7.215, 2.751, 32.637], ["Ru", 2.697, 8.027, 32.847], ["Ru", 2.518, 5.453, 32.769], ["Ru", 2.594, 2.69, 32.659], ["Ru", 2.584, -0.008, 32.796], ["Ru", 5.012, 6.833, 32.752], ["Ru", 4.918, 4.154, 32.643], ["Ru", 4.916, 1.381, 32.702], ["Ru", 0.311, 6.813, 32.597], ["Ru", 0.307, 4.145, 32.635], ["Ru", 0.259, 1.355, 32.723], ["Ru", -2.823, 6.754, 34.872], ["Ru", 6.521, 4.096, 34.798], ["Ru", 6.524, 1.382, 34.832], ["Ru", 1.827, 6.789, 34.891], ["Ru", 1.833, 4.043, 34.813], ["Ru", 1.835, 1.396, 34.838], ["Ru", 8.886, 0.029, 34.899], ["Ru", 4.177, 5.426, 34.853], ["Ru", 4.174, 2.747, 34.781], ["Ru", 4.194, 0.03, 34.853], ["Ru", -0.493, 5.433, 34.855], ["Ru", -0.529, 2.742, 34.827], ["Ru", -2.058, 5.422, 36.971], ["Ru", 7.295, 2.736, 36.956], ["Ru", 7.301, 0.032, 36.984], ["Ru", 2.616, 5.422, 36.958], ["Ru", 2.628, 2.731, 36.968], ["Ru", 2.618, 0.033, 36.958], ["Ru", 4.966, 6.778, 36.97], ["Ru", 4.964, 4.074, 36.957], ["Ru", 4.958, 1.392, 36.958], ["Ru", 0.27, 6.79, 36.967], ["Ru", 0.276, 4.08, 36.956], ["Ru", 0.276, 1.395, 36.964], ["N", -3.23, 7.208, 25.737], ["Ta", 4.512, 6.95, 19.363], ["Ta", 0.868, 1.073, 25.891], ["N", 2.428, 7.622, 24.627], ["N", 2.693, 1.688, 30.193], ["Ta", 4.0, 3.102, 20.77], ["N", 2.428, 7.224, 29.439], ["N", 5.944, 1.574, 26.706], ["N", -0.357, 3.422, 22.55], ["Ta", 5.567, 4.614, 17.424], ["N", 3.906, 0.796, 20.594], ["Ta", 0.381, 6.721, 25.236], ["Ta", 1.941, 0.78, 21.192], ["N", 6.977, 1.269, 22.582], ["Ta", 1.621, 2.73, 28.538], ["Ta", -2.246, 6.988, 27.941], ["N", 4.562, 3.2, 18.672], ["Ta", 1.734, 3.086, 22.989], ["N", -1.315, 5.799, 24.336], ["N", 1.055, 4.832, 24.276], ["N", -0.357, 6.426, 28.976], ["Ta", -0.159, 4.672, 17.11], ["N", 0.253, 6.661, 17.52], ["N", 5.245, 6.69, 29.324], ["N", 1.998, 2.319, 19.714], ["Ta", 6.877, 3.335, 22.153], ["N", 6.67, 2.939, 30.481], ["N", 4.465, 0.462, 24.345], ["N", 6.666, 3.582, 24.354], ["Ta", 7.354, 0.691, 20.637], ["Ta", 2.322, 6.906, 17.368], ["Ta", 2.683, 3.914, 18.299], ["N", 1.375, 0.787, 27.89], ["Ta", 4.569, 4.748, 28.055], ["N", 1.581, 6.072, 26.828], ["N", -0.087, 5.601, 20.369], ["Ta", 4.328, 2.854, 30.348], ["Ta", 3.953, 6.884, 25.863], ["Ta", 8.682, 0.289, 28.436], ["N", -0.846, 1.733, 24.932], ["N", -0.758, 2.497, 28.374], ["N", 3.364, 4.385, 22.309], ["Ta", 6.417, 1.505, 24.735], ["Ta", -0.568, 3.701, 24.863], ["N", 6.213, 2.713, 16.513], ["Ta", 3.704, 6.024, 30.56], ["Ta", -1.753, 7.034, 17.379], ["N", 7.743, 2.526, 20.096], ["N", 1.882, 4.858, 16.676], ["N", 5.125, 1.189, 29.244], ["Ta", 4.517, 1.618, 17.329], ["Ta", 4.921, 5.926, 21.952], ["N", -2.348, 6.823, 21.974], ["N", 0.096, 3.035, 18.253], ["Ta", 6.553, 2.594, 28.316], ["Ta", 4.919, 0.899, 22.328], ["N", 2.915, 2.768, 24.674], ["N", 6.056, 0.883, 18.545], ["Ta", 1.235, 0.334, 30.505], ["N", 2.633, 2.304, 17.03], ["Ta", 1.157, 7.786, 27.846], ["N", 4.552, 8.076, 21.245], ["Ta", -0.553, 2.769, 30.511], ["N", 5.758, 4.359, 20.823], ["Ta", 7.612, 2.029, 17.895], ["N", 3.325, 3.136, 27.385], ["N", -0.71, 7.839, 26.806], ["Ta", 3.905, 1.639, 26.084], ["N", 1.552, 0.049, 16.336], ["Ta", 8.696, 0.38, 23.29], ["N", 2.335, 7.009, 19.577], ["Ta", 0.274, 7.591, 19.543], ["Ta", -2.297, 5.745, 20.129], ["Ta", -2.055, 7.659, 23.816], ["Ta", 1.225, 1.242, 18.031], ["Ta", 2.488, 5.999, 23.413], ["N", 2.899, 4.405, 29.587], ["Ta", -2.74, 5.249, 25.814], ["N", -2.62, 4.785, 28.079], ["Ta", 2.432, 4.391, 25.935], ["Ta", -0.481, 4.514, 27.79], ["Ta", 2.151, 5.441, 20.811], ["N", 1.27, 1.054, 23.312], ["Ta", -0.342, 5.51, 22.458], ["Ta", 0.303, 3.4, 20.32], ["N", -2.013, 5.026, 18.195], ["N", 0.722, 3.295, 26.508], ["N", 3.896, 5.622, 18.019], ["N", 8.68, 0.375, 18.066], ["Ta", 6.667, 0.762, 30.648], ["Ta", -2.864, 5.055, 30.35], ["N", 4.613, 4.806, 25.94], ["N", -2.901, 7.64, 19.155], ["Ta", -0.715, 7.955, 30.415], ["Ta", 4.604, 3.847, 24.022], ["Ta", 0.943, 5.232, 30.245]]}, "run_times": ["r²SCAN relaxation of a bulk crystal, in our DFT code (2 atoms): 8 s on 8 vCPUs (AMD EPYC).", "r²SCAN relaxation of the bulk crystals on their common plane lattice, in our DFT code (2 atoms): 11 s on 8 vCPUs (AMD EPYC).", "melting and quenching of the film with the learned potentials PET-MAD-XS and PET-MAD (216 atoms): 2,251 s on 16 vCPUs (AMD EPYC).", "r²SCAN relaxation of the stack, in our DFT code, 3 runs (216 atoms): 140 to 231 s each on one H200.", "r²SCAN single point, in our DFT code, 25 runs (60 to 216 atoms): 46 to 458 s each on one H200.", "search for the weakest rigid cut with the learned potentials PET-MAD-XS and PET-MAD, 3 runs (216 atoms): 155 to 258 s each on 16 vCPUs (AMD EPYC, Intel Xeon).", "r²SCAN relaxation of one of the parted halves, in our DFT code, 6 runs (60 to 156 atoms): 14 to 77 s each on one H200.", "PBEsol relaxation of a bulk crystal, in our DFT code (2 atoms): 10 s on 8 vCPUs (AMD EPYC).", "PBEsol single point, in our DFT code, 7 runs (60 to 216 atoms): 24 to 123 s each on one H200.", "RPBE relaxation of a bulk crystal, in our DFT code (2 atoms): 10 s on 8 vCPUs (AMD EPYC).", "RPBE single point, in our DFT code, 7 runs (60 to 216 atoms): 25 to 122 s each on one H200.", "r²SCAN transmission in our DFT code, 3 runs (348 atoms): 255 to 274 s each on one H200.", "PBEsol transmission in our DFT code (348 atoms): 241 s on one H200.", "LAK transmission in our DFT code (348 atoms): 276 s on one H200."]}